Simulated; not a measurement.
{"formula": "CsSbPo2", "space_group": "P2_1/c", "property": "point defect", "of": {"defect": "interstitial H"}, "method": {"name": "HSE06 supercell at one k-point, with the atoms held where r²SCAN+rVV10 left them after a search in PBEsol, and corrected for its size", "program": "VASP 6.6.1, with our DFT code for the band gap and the permittivities, and pydefect 0.10.1 for the correction", "known_error": "Hydrogen's levels were 0.09 eV from measured ones on average in eight semiconductors."}, "notes": ["Charges from +1 to −1 were calculated, in a supercell of 48 atoms whose images lie 11.1 Å apart. There, at one mean-value k-point, away from Γ, VASP relaxed twelve defect structures with PBEsol, and then, with r²SCAN+rVV10, the best at each charge that the defect held. A relaxation stops, often at its first step in the second functional, once it is predicted to gain under 4 meV more in the first or 8 meV in the second, and that gain is counted. One that runs out of steps may have up to 50 meV left. The size correction (after Kumagai and Oba) uses a static permittivity of 10 to 34 by axis.", "Only its likeliest places were calculated, so a lower one may have been missed. Only the nearest neighbours are listed, so longer bonds may be left out.", "The remaining notes are on the crystal's structure and ground state.", "Rough estimates, from structures that learned potentials relaxed, put some other structures of this formula higher, and DFT didn't calculate them.", "Nearly all the compounds of Po from which the hull is built are copies of like elements' compounds, so a missing competing phase is likelier than usual.", "The ground state's band edges weren't searched for again with spin–orbit coupling, so its gap with that may be too wide. The ground state's two gaps alone don't show whether spin–orbit coupling has inverted the bands.", "Without spin–orbit coupling, the gap in r²SCAN+rVV10 of a compound of Pb, Bi or Po can be far wider than the real one, as it is in PbTe and Bi₂Te₃.", "With spin–orbit coupling a gap in r²SCAN+rVV10 is usually too narrow, unless the bands are inverted, so it needn't be nearer the real one than the gap without."], "values": {"host_band_gap_eV": 0.75, "stable_charges": [1, -1], "transition_levels": [{"charges": "+1/-1", "above_valence_band_eV": 0.52, "below_conduction_band_eV": 0.23}]}, "structure": {"cell": {"a": 7.769, "b": 11.117, "c": 8.245, "beta": 103.47}, "sites": [["Cs", "4e", 0.1905, 0.0479, 0.2784], ["Sb", "4e", 0.4099, 0.6716, 0.3715], ["Po", "4e", 0.1449, 0.7564, 0.5354], ["Po", "4e", 0.3229, 0.0782, 0.7883]], "relaxed_in": "r²SCAN+rVV10", "starting_structure": "a guess, made by putting other elements into another crystal's structure, with its cell estimated from like compounds, by learned potentials and a fit to DFT's volumes"}, "ground_state": {"method": "r²SCAN+rVV10", "program": "our DFT code", "energy_above_hull_meV_per_atom": 20, "magnetic_order": "none"}, "notes_on_the_results": {"notes": ["VASP then ran HSE06 on three of the defect's structures and on the perfect cell, with the atoms held. Those are the states that were stable in r²SCAN or might become so, and the hybrid hasn't tested any other charge. The valence-band top is the perfect cell's highest level, moved by r²SCAN's step from its k-point to the true top, and the gap of 0.7 eV is HSE06's by our DFT code. These values leave out spin–orbit coupling, which narrows the ground state's gap by 0.19 eV.", "As the Fermi level rises through the gap, the defect's charge goes from +1 to −1. (+1/−1) lies 0.52 eV above the valence-band top and 0.23 eV below the conduction-band bottom. It takes more than one electron at once (negative U), and there the charge 0 lies 0.20 eV higher.", "Counting from the valence-band top, the study from r²SCAN+rVV10's energies, in the same gap, has (+1/−1) at 0.47 eV.", "At a charge of +1, it has 1 Po at 1.87 Å. At a charge of −1, it has 1 Sb at 1.79 Å."]}, "run_times": {"this_property": ["Our DFT code, r²SCAN single point (16 atoms, 12 k-points): 47 s on 4 vCPUs (Intel Xeon).", "Our DFT code, r²SCAN single point (16 atoms, 60 k-points): 35 s on 16 vCPUs (Intel Xeon).", "Our DFT code, r²SCAN single point with band energies, 3 runs (16 atoms, 45 k-points): from 19 s (bands at 4 k-points) to 62 s (bands at 100 k-points) on 16 vCPUs (Intel Xeon), summing to 2.1 min.", "Our DFT code, HSE06 single point with band energies (16 atoms, 20 k-points, bands at 5 k-points): 4.0 min on 32 vCPUs (AMD EPYC).", "Our DFT code, r²SCAN DFPT Γ-point phonons, permittivity and Born charges with their ground state (16 atoms, 60 k-points): 2.4 h on 16 vCPUs (Intel Xeon).", "pydefect, finite-size charge corrections, 17 runs: 2 to 4 s each on 4 vCPUs (AMD EPYC), summing to 45 s.", "Its runs, timed or not, include those on the perfect crystal, and the semilocal search for the defect's structures."]}}